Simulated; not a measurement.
{"formula": "Au2TiAl", "space_group": "Fm-3m", "property": "phonon spectrum", "method": {"name": "harmonic phonons by finite displacements in r²SCAN", "program": "Our DFT code for the forces and phonopy 4.13 for the interpolation, with our own scripts for the force constants and sums", "known_error": "In our tests of r²SCAN, 11 of 136 crystals with a measured structure had an imaginary mode, and in 7 crystals whose lowest mode was at 20i to 73i cm⁻¹, VASP's lay within 9 cm⁻¹ of it."}, "notes": ["The force constants are from frozen waves at 6 distinct wavevectors, on a superlattice that is at least 12 Å across. The softest waves were calculated again with more k-points.", "The electrons are smeared by 0.15 eV, which weakens any anomaly that comes from the Fermi surface.", "The zone's boundary is listed only where a wave doubles the cell.", "In a metal an imaginary mode can depend on the functional: in our test on a compound without moments, one of about 70i cm⁻¹ in r²SCAN was a real 75 in PBEsol.", "The k-points can move a metal's low modes far: in our tests a denser mesh raised one by half in one metal, and made a large imaginary one real in another.", "The dispersion's lines are in the reciprocal axes of the conventional cell, and run from Γ up to the wave that doubles the primitive cell. A point with * is interpolated, which is least sure for the lowest branches, and can make a real mode imaginary.", "A negative frequency is an imaginary one.", "The values leave out spin–orbit coupling."], "caution": "Some of these results are doubtful; see the notes after them.", "values": {"has_imaginary_modes": true, "most_imaginary_frequency_cm-1": -16, "most_imaginary_at": "X", "highest_frequency_cm-1": 266, "optical_frequencies_at_gamma_cm-1": [80, 80, 80, 160, 160, 160, 222, 222, 222], "frequencies_at_zone_boundary_cm-1": {"X": [-16, -16, 28, 57, 57, 86, 170, 206, 206, 257, 257, 266], "L": [37, 52, 52, 57, 60, 60, 211, 211, 215, 222, 222, 239]}, "dispersion_cm-1": {"(ζ, 0, 0)": {"ζ = 0": [0, 0, 0, 80, 80, 80, 160, 160, 160, 222, 222, 222], "ζ = 1/4*": [26, 26, 48, 71, 71, 77, 170, 170, 176, 219, 228, 228], "ζ = 1/2": [38, 38, 56, 56, 65, 76, 189, 189, 189, 229, 242, 242], "ζ = 3/4*": [19, 19, 44, 55, 55, 85, 177, 202, 202, 253, 253, 255], "ζ = 1": [-16, -16, 28, 57, 57, 86, 170, 206, 206, 257, 257, 266]}, "(ζ, ζ, 0)": {"ζ = 0": [0, 0, 0, 80, 80, 80, 160, 160, 160, 222, 222, 222], "ζ = 1/4*": [28, 33, 59, 61, 66, 79, 178, 179, 190, 223, 225, 234], "ζ = 1/2": [24, 32, 45, 50, 73, 74, 192, 207, 211, 222, 241, 254], "ζ = 3/4*": [17, 34, 44, 45, 63, 70, 179, 206, 206, 243, 255, 263], "ζ = 1": [-16, -16, 28, 57, 57, 86, 170, 206, 206, 257, 257, 266]}, "(ζ, ζ, ζ)": {"ζ = 0": [0, 0, 0, 80, 80, 80, 160, 160, 160, 222, 222, 222], "ζ = 1/8*": [21, 21, 42, 69, 78, 78, 168, 168, 173, 224, 224, 224], "ζ = 1/4*": [37, 37, 43, 66, 72, 72, 186, 186, 198, 227, 227, 230], "ζ = 3/8*": [30, 47, 47, 65, 65, 65, 203, 203, 212, 226, 226, 236], "ζ = 1/2": [37, 52, 52, 57, 60, 60, 211, 211, 215, 222, 222, 239]}}, "density_of_states": {"bin_width_cm-1": 20, "percent_of_modes": [1, 15, 19, 15, 1, 0, 0, 0, 2, 12, 11, 11, 13, 2], "percent_imaginary": 0.2}, "mean_frequency_cm-1": null, "zero_point_energy_meV_per_atom": null, "vibrational_entropy_J_per_K_mol_atoms": null, "isochoric_heat_capacity_J_per_K_mol_atoms": null}, "structure": {"cell": {"a": 6.412}, "sites": [["Au", "8c", 0.25, 0.25, 0.25], ["Ti", "4a", 0, 0, 0], ["Al", "4b", 0.5, 0.5, 0.5]], "relaxed_in": "r²SCAN", "starting_structure": "a calculated one from the Materials Project"}, "ground_state": {"method": "r²SCAN", "program": "our DFT code", "energy_above_hull_meV_per_atom": 41, "magnetic_order": "none"}, "notes_on_the_results": {"notes": ["There are imaginary modes at 1 of the 6 wavevectors that were calculated. The lowest calculated mode is 16i cm⁻¹ at X. It has 91% of its kinetic energy on Au, and moves the atoms mostly across the wavevector. Au moves furthest. So the crystal, as calculated, would probably distort at 0 K, unless zero-point motion prevents it. Heat can make such a structure stable, which harmonic phonons can't show.", "The sums over the modes don't count as values, since they need every mode to be real. With every imaginary mode, which is 0.2% of all, taken as a real one of the same size, the sums over the zone give a mean frequency of 135 cm⁻¹, a zero-point energy of 25.1 meV per atom, and at 298 K an entropy of 43.6 and a heat capacity of 23.8 J/(K·mol of atoms). The lowest gap in the spectrum runs from 86 to 160 cm⁻¹."]}, "run_times": {"this_property": ["Our DFT code, r²SCAN single point, 2 runs (4 atoms): 8 s (3,456 k-points) and 14 s (20×20×20 k-mesh) on 4 vCPUs (AMD EPYC).", "Our DFT code, r²SCAN single point, 13 runs: from 13 s (4 atoms, 3,456 k-points) to 2.4 min (16 atoms, 864 k-points) on 16 vCPUs, summing to 16 min.", "phonopy, phonon spectrum and thermal properties from given force constants (4 atoms): 1 s on 4 vCPUs (Intel Xeon).", "phonopy, phonon density of states from given force constants (4 atoms): 2 s on 4 vCPUs (Intel Xeon).", "phonopy, phonon dispersion from given force constants (4 atoms): 1 s on 4 vCPUs (Intel Xeon).", "Together these used 4.2 vCPU-hours."]}}